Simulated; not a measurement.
{"material": "amorphous Ti₀.₉Y₀.₁O₁.₉₅ on SiGe₃", "family": "amorphous insulators on silicon, germanium and other cubic channels", "design": {"channel": "SiGe3", "host": "Ti", "guest": "Y", "share": 0.1, "nitrogen": 0}, "what": "one periodic stack of amorphous Ti₀.₉Y₀.₁O₁.₉₅ and SiGe₃(001), with two interfaces", "formula": "Ti37Y4Ge64O96Si24", "method": "A stack is periodic, with two abrupt interfaces on SiGe₃(001), and has no native oxide, interlayer, hydrogen or fixed charge. The insulator has just enough extra anions to take the electrons of the faces' cut bonds. The channel is an unstrained, ordered cell of eight atoms, and not a random alloy. The insulator was melted and quenched between the faces by the learned potential PET-MAD, with every mass set to 25 u, under restraints that keep the channel whole, its back bonds free of anions, the anions apart and the film unpolarised. Then r²SCAN relaxed it for up to about eight steps at one k-point, with the channel's inner planes held, and lined up the two sides by the potentials at their atoms. The insulator's edges are medians over 6 cells of the glass alone, which PET-MAD quenched and r²SCAN relaxed. They are from PBE0 with 1/ε∞ of exact exchange, in one snapshot of PET-MAD's zero-point and 300 K vibrations. The channel's edges are HSE06's at r²SCAN's lattice, with the valence edge raised as spin–orbit coupling raises r²SCAN's. The code is our DFT code, but for the channel's lattice and spin–orbit shift and the glass's ε∞, which are VASP's.", "check_against_measurements": {"summary": "This method failed its check, against internal photoemission from one group on 12 channels and photoemission from seven groups on silicon. Between channels, a change in the insulator's conduction edge over the channel's valence edge was 0.68 eV off (root mean square), where 0.5 was allowed and predicting no change gives 0.70. A change of insulator was 0.69 eV off for electrons, against 0.64, and 0.87 for holes, against 0.92. Without silica, both were about twice as far off as predicting no change. Against internal photoemission, the conduction edges of insulators other than silica lay 0.5 eV too low on silicon, on average, and 0.5 eV too high on germanium. Barriers for holes were 0.7 eV too high on average, and Al₂O₃'s and HfO₂'s on silicon 0.9 to 2.3 eV too high. Nine of the alloy channels weren't compared, SiGe among them. The channel's gap, which the barrier for electrons subtracts, is unchecked, as are the density, the permittivity and the bonds.", "properties": {}}, "caveats": ["The potential feels no long-range field, and it sets where the ions near the interface end up, and so the interface's dipole. Melting eight pairs again in r²SCAN moved their mean barriers by up to 0.7 eV, and the standard errors leave that out.", "A stack has a gap if r²SCAN gives it over 0.3 eV at its one k-point. The others are averaged in, and the mean is unsound if they are the majority.", "By our own rule, a cell is partly crystallised if its cations' strongest Bragg peak is over half a perfect crystal's. Glassy ones have 0.15 to 0.4 of it, and some lie between.", "The hybrid's gaps of these glasses can miss those of real films by about 2 eV either way. Silica's is 9.9 eV against a measured 8.9 (Afanas'ev and Stesmans, 2000)."], "this_stack": {"electron_barrier_ev": 1.156, "hole_barrier_ev": 2.686, "r2scan_gap_at_one_k_point_ev": 0.554}, "mean_of_all_stacks": {"electron_barrier_ev": 0.884, "hole_barrier_ev": 2.958, "percent_with_a_gap": 100.0}, "partly_crystallised": false, "strongest_bragg_peak_of_the_cations": 0.222, "mean_atom_of_the_channel_faces": {"bonds_to_insulator_anions": 2.0, "bonds_to_insulator_cations": 0.062, "bonds_along_the_face": 0.0, "share_with_under_four_bonds": 0.062}, "largest_force_left_ev_angstrom": 0.331, "quench_ps": 13.8, "structure_from_learned_potential": {"lattice_angstrom": [[11.229, 0.0, 0.0], [0.0, 11.229, 0.0], [0.0, 0.0, 30.684]], "sites_fractional": [["Ge", 0.0032, 0.0106, 0.4427], ["Ge", 0.2019, 0.2239, 0.4628], ["Ge", 0.9863, 0.4885, 0.4558], ["Ge", 0.2476, 0.7617, 0.4619], ["Ge", 0.4754, 0.9853, 0.4565], ["Ge", 0.7652, 0.2749, 0.4703], ["Ge", 0.5256, 0.4985, 0.4552], ["Ge", 0.7916, 0.8097, 0.4556], ["Ge", 0.3626, 0.133, 0.4144], ["Ge", 0.3688, 0.6166, 0.4171], ["Ge", 0.8593, 0.1411, 0.4099], ["Ge", 0.868, 0.6321, 0.4137], ["Si", 0.1192, 0.3717, 0.4106], ["Si", 0.1301, 0.8722, 0.4069], ["Si", 0.6401, 0.3694, 0.4097], ["Si", 0.6286, 0.8866, 0.4106], ["Si", 0.2529, 0.0009, 0.366], ["Si", 0.2479, 0.4966, 0.3683], ["Si", 0.7483, 0.0052, 0.3653], ["Si", 0.7499, 0.5033, 0.3665], ["Ge", 0.9987, 0.2511, 0.3649], ["Ge", 0.9999, 0.7476, 0.366], ["Ge", 0.5009, 0.2515, 0.3684], ["Ge", 0.4994, 0.7482, 0.3697], ["Ge", 0.1264, 0.1236, 0.3202], ["Ge", 0.3736, 0.3764, 0.3202], ["Ge", 0.1264, 0.6236, 0.3202], ["Ge", 0.3736, 0.8764, 0.3202], ["Ge", 0.6264, 0.1236, 0.3202], ["Ge", 0.8736, 0.3764, 0.3202], ["Ge", 0.6264, 0.6236, 0.3202], ["Ge", 0.8736, 0.8764, 0.3202], ["Ge", 0.0014, 0.9986, 0.2734], ["Ge", 0.2486, 0.2514, 0.2734], ["Ge", 0.0014, 0.4986, 0.2734], ["Ge", 0.2486, 0.7514, 0.2734], ["Ge", 0.5014, 0.9986, 0.2734], ["Ge", 0.7486, 0.2514, 0.2734], ["Ge", 0.5014, 0.4986, 0.2734], ["Ge", 0.7486, 0.7514, 0.2734], ["Ge", 0.3736, 0.1236, 0.2277], ["Ge", 0.3736, 0.6236, 0.2277], ["Ge", 0.8736, 0.1236, 0.2277], ["Ge", 0.8736, 0.6236, 0.2277], ["Si", 0.1264, 0.3764, 0.2277], ["Si", 0.1264, 0.8764, 0.2277], ["Si", 0.6264, 0.3764, 0.2277], ["Si", 0.6264, 0.8764, 0.2277], ["Si", 0.2486, 0.9986, 0.183], ["Si", 0.2486, 0.4986, 0.183], ["Si", 0.7486, 0.9986, 0.183], ["Si", 0.7486, 0.4986, 0.183], ["Ge", 0.0014, 0.2514, 0.183], ["Ge", 0.0014, 0.7514, 0.183], ["Ge", 0.5014, 0.2514, 0.183], ["Ge", 0.5014, 0.7514, 0.183], ["Ge", 0.1264, 0.1236, 0.1372], ["Ge", 0.3736, 0.3764, 0.1372], ["Ge", 0.1264, 0.6236, 0.1372], ["Ge", 0.3736, 0.8764, 0.1372], ["Ge", 0.6264, 0.1236, 0.1372], ["Ge", 0.8736, 0.3764, 0.1372], ["Ge", 0.6264, 0.6236, 0.1372], ["Ge", 0.8736, 0.8764, 0.1372], ["Ge", 0.0024, 0.0018, 0.0896], ["Ge", 0.2507, 0.2457, 0.0885], ["Ge", 0.0043, 0.4977, 0.0904], ["Ge", 0.2482, 0.7528, 0.0906], ["Ge", 0.5029, 0.9972, 0.088], ["Ge", 0.7482, 0.2512, 0.0895], ["Ge", 0.5069, 0.4978, 0.0904], ["Ge", 0.7488, 0.7482, 0.0894], ["Ge", 0.3729, 0.115, 0.0396], ["Ge", 0.3745, 0.623, 0.0484], ["Ge", 0.8661, 0.1193, 0.0445], ["Ge", 0.8795, 0.621, 0.0447], ["Si", 0.1263, 0.3752, 0.0451], ["Si", 0.1359, 0.8846, 0.0445], ["Si", 0.6374, 0.3828, 0.0427], ["Si", 0.6237, 0.8681, 0.0424], ["Si", 0.2787, 0.9628, 0.9925], ["Si", 0.2723, 0.4823, 0.0055], ["Si", 0.7686, 0.9691, 0.0005], ["Si", 0.7427, 0.5257, 0.9967], ["Ge", 0.985, 0.2597, 0.0028], ["Ge", 0.99, 0.7731, 0.0041], ["Ge", 0.4877, 0.2729, 0.0018], ["Ge", 0.4902, 0.7425, 0.9964], ["O", 0.2217, 0.7622, 0.5184], ["O", 0.2101, 0.5715, 0.7924], ["O", 0.2882, 0.3685, 0.8207], ["O", 0.2705, 0.905, 0.6522], ["Ti", 0.3517, 0.5409, 0.8183], ["O", 0.446, 0.6167, 0.783], ["Ti", 0.5551, 0.7951, 0.6253], ["O", 0.999, 0.9677, 0.9043], ["O", 0.182, 0.1993, 0.8858], ["O", 0.2502, 0.5538, 0.9603], ["Ti", 0.4273, 0.2925, 0.8], ["O", 0.397, 0.1305, 0.7841], ["O", 0.2659, 0.5325, 0.6682], ["O", 0.768, 0.8061, 0.8051], ["Ti", 0.6628, 0.4302, 0.8227], ["Y", 0.2589, 0.3335, 0.5777], ["Ti", 0.4525, 0.041, 0.8348], ["O", 0.2597, 0.1008, 0.6858], ["Ti", 0.1106, 0.0968, 0.9209], ["O", 0.1466, 0.2008, 0.6067], ["O", 0.3576, 0.3834, 0.9034], ["O", 0.7052, 0.0121, 0.9556], ["Ti", 0.7391, 0.9658, 0.7924], ["O", 0.7615, 0.9663, 0.734], ["O", 0.594, 0.3245, 0.7733], ["Ti", 0.5468, 0.4267, 0.5594], ["O", 0.8532, 0.1003, 0.7984], ["Ti", 0.3774, 0.5307, 0.9214], ["O", 0.4954, 0.4283, 0.8351], ["O", 0.0717, 0.5627, 0.4938], ["O", 0.0636, 0.26, 0.7986], ["O", 0.7132, 0.5502, 0.7799], ["Ti", 0.6505, 0.6165, 0.9206], ["O", 0.4598, 0.8837, 0.5908], ["O", 0.2213, 0.9877, 0.7559], ["O", 0.4776, 0.6959, 0.9388], ["O", 0.6272, 0.6092, 0.4715], ["O", 0.5324, 0.2428, 0.9476], ["O", 0.3024, 0.9971, 0.8516], ["O", 0.6769, 0.3377, 0.8755], ["O", 0.0985, 0.1055, 0.475], ["Ti", 0.8243, 0.6678, 0.8242], ["Ti", 0.4413, 0.7786, 0.7586], ["O", 0.4915, 0.1632, 0.6978], ["O", 0.9007, 0.3424, 0.9669], ["Ti", 0.6709, 0.9328, 0.9044], ["O", 0.6232, 0.907, 0.658], ["O", 0.6524, 0.2893, 0.6731], ["O", 0.6611, 0.539, 0.5571], ["O", 0.9436, 0.1883, 0.887], ["Ti", 0.5269, 0.337, 0.7171], ["O", 0.3742, 0.8604, 0.9788], ["Ti", 0.9594, 0.1913, 0.763], ["O", 0.5712, 0.2855, 0.5861], ["O", 0.5434, 0.4879, 0.9207], ["O", 0.2547, 0.975, 0.5649], ["O", 0.4273, 0.3504, 0.6569], ["Ti", 0.7979, 0.3523, 0.6661], ["Y", 0.8708, 0.3756, 0.898], ["O", 0.7781, 0.5209, 0.9442], ["O", 0.4239, 0.6964, 0.6481], ["O", 0.1324, 0.4816, 0.5924], ["O", 0.151, 0.6992, 0.6258], ["Y", 0.3589, 0.8259, 0.8917], ["Ti", 0.517, 0.3216, 0.8964], ["Ti", 0.956, 0.7245, 0.6829], ["Ti", 0.7406, 0.85, 0.6942], ["Ti", 0.7827, 0.6083, 0.6018], ["O", 0.5348, 0.507, 0.7009], ["O", 0.3802, 0.3902, 0.993], ["O", 0.9141, 0.903, 0.4716], ["Ti", 0.2565, 0.7526, 0.6644], ["O", 0.2428, 0.2843, 0.5121], ["O", 0.8201, 0.3742, 0.813], ["O", 0.375, 0.1562, 0.6083], ["O", 0.0798, 0.0268, 0.6438], ["O", 0.0735, 0.3637, 0.6674], ["Ti", 0.1367, 0.9847, 0.699], ["O", 0.8909, 0.2236, 0.6437], ["O", 0.4889, 0.4184, 0.5041], ["O", 0.0487, 0.7383, 0.9524], ["O", 0.3497, 0.623, 0.8721], ["O", 0.03, 0.1137, 0.7162], ["O", 0.23, 0.9971, 0.9442], ["Ti", 0.6679, 0.6101, 0.7143], ["Ti", 0.0961, 0.5147, 0.6509], ["Ti", 0.8589, 0.4633, 0.7642], ["O", 0.0489, 0.4193, 0.8723], ["O", 0.6404, 0.6291, 0.9883], ["O", 0.3539, 0.8826, 0.4668], ["Ti", 0.6199, 0.6937, 0.5255], ["O", 0.9408, 0.6027, 0.6424], ["Y", 0.0818, 0.6496, 0.5563], ["O", 0.4391, 0.9231, 0.7257], ["O", 0.0782, 0.1629, 0.9717], ["O", 0.4698, 0.7399, 0.5253], ["O", 0.2968, 0.7263, 0.7282], ["Ti", 0.2399, 0.0515, 0.6152], ["O", 0.0582, 0.0165, 0.8245], ["O", 0.5902, 0.0024, 0.8024], ["O", 0.6635, 0.7398, 0.585], ["O", 0.3851, 0.3389, 0.7448], ["O", 0.7218, 0.8069, 0.506], ["O", 0.7849, 0.482, 0.7075], ["O", 0.8297, 0.7123, 0.7206], ["O", 0.4859, 0.0013, 0.5135], ["O", 0.7167, 0.5729, 0.8625], ["Ti", 0.0407, 0.1996, 0.6553], ["O", 0.884, 0.3826, 0.4779], ["Ti", 0.1852, 0.9274, 0.8104], ["O", 0.4174, 0.4852, 0.5915], ["Ti", 0.0328, 0.803, 0.8985], ["O", 0.7745, 0.9839, 0.8627], ["O", 0.6003, 0.7506, 0.735], ["O", 0.4774, 0.1969, 0.8554], ["Ti", 0.1434, 0.3187, 0.8469], ["O", 0.8723, 0.8497, 0.6592], ["O", 0.0652, 0.5982, 0.7106], ["O", 0.782, 0.4461, 0.6202], ["O", 0.1076, 0.7959, 0.7896], ["O", 0.681, 0.6698, 0.6591], ["Ti", 0.3836, 0.8868, 0.5386], ["Ti", 0.1516, 0.6765, 0.7541], ["O", 0.8746, 0.8763, 0.9887], ["Ti", 0.5022, 0.2212, 0.6364], ["O", 0.9233, 0.7213, 0.8672], ["Ti", 0.4141, 0.5251, 0.6525], ["O", 0.8953, 0.311, 0.7326], ["O", 0.0978, 0.8197, 0.7008], ["O", 0.6898, 0.7771, 0.9124], ["O", 0.5171, 0.9536, 0.8869], ["O", 0.1731, 0.8121, 0.8723], ["Ti", 0.923, 0.0604, 0.8555], ["O", 0.4015, 0.8401, 0.8106], ["Ti", 0.3783, 0.0669, 0.7265], ["O", 0.8865, 0.6478, 0.5628], ["O", 0.9374, 0.5849, 0.7906]]}, "structure_after_r2scan": {"lattice_angstrom": [[11.229, 0.0, 0.0], [0.0, 11.229, 0.0], [0.0, 0.0, 30.684]], "sites_fractional": [["Ge", 0.9995, 0.0104, 0.4433], ["Ge", 0.2003, 0.2233, 0.4612], ["Ge", 0.9922, 0.4919, 0.4565], ["Ge", 0.244, 0.7583, 0.4624], ["Ge", 0.4747, 0.9756, 0.4622], ["Ge", 0.7744, 0.2802, 0.4776], ["Ge", 0.5284, 0.487, 0.4554], ["Ge", 0.7898, 0.8088, 0.4552], ["Ge", 0.3672, 0.1279, 0.4171], ["Ge", 0.3706, 0.6128, 0.418], ["Ge", 0.8517, 0.1463, 0.4112], ["Ge", 0.8683, 0.63, 0.4143], ["Si", 0.119, 0.3721, 0.4102], ["Si", 0.1269, 0.8706, 0.4068], ["Si", 0.6452, 0.3595, 0.4095], ["Si", 0.6263, 0.8864, 0.4113], ["Si", 0.2535, 1.0, 0.3674], ["Si", 0.2486, 0.4959, 0.3683], ["Si", 0.7472, 0.0052, 0.366], ["Si", 0.749, 0.5006, 0.3674], ["Ge", 0.9965, 0.2492, 0.3658], ["Ge", 0.9978, 0.7463, 0.3659], ["Ge", 0.5003, 0.2489, 0.3684], ["Ge", 0.499, 0.7474, 0.3705], ["Ge", 0.1264, 0.1236, 0.3202], ["Ge", 0.3736, 0.3764, 0.3202], ["Ge", 0.1264, 0.6236, 0.3202], ["Ge", 0.3736, 0.8764, 0.3202], ["Ge", 0.6264, 0.1236, 0.3202], ["Ge", 0.8736, 0.3764, 0.3202], ["Ge", 0.6264, 0.6236, 0.3202], ["Ge", 0.8736, 0.8764, 0.3202], ["Ge", 0.0014, 0.9986, 0.2734], ["Ge", 0.2486, 0.2514, 0.2734], ["Ge", 0.0014, 0.4986, 0.2734], ["Ge", 0.2486, 0.7514, 0.2734], ["Ge", 0.5014, 0.9986, 0.2734], ["Ge", 0.7486, 0.2514, 0.2734], ["Ge", 0.5014, 0.4986, 0.2734], ["Ge", 0.7486, 0.7514, 0.2734], ["Ge", 0.3736, 0.1236, 0.2277], ["Ge", 0.3736, 0.6236, 0.2277], ["Ge", 0.8736, 0.1236, 0.2277], ["Ge", 0.8736, 0.6236, 0.2277], ["Si", 0.1264, 0.3764, 0.2277], ["Si", 0.1264, 0.8764, 0.2277], ["Si", 0.6264, 0.3764, 0.2277], ["Si", 0.6264, 0.8764, 0.2277], ["Si", 0.2486, 0.9986, 0.183], ["Si", 0.2486, 0.4986, 0.183], ["Si", 0.7486, 0.9986, 0.183], ["Si", 0.7486, 0.4986, 0.183], ["Ge", 0.0014, 0.2514, 0.183], ["Ge", 0.0014, 0.7514, 0.183], ["Ge", 0.5014, 0.2514, 0.183], ["Ge", 0.5014, 0.7514, 0.183], ["Ge", 0.1264, 0.1236, 0.1372], ["Ge", 0.3736, 0.3764, 0.1372], ["Ge", 0.1264, 0.6236, 0.1372], ["Ge", 0.3736, 0.8764, 0.1372], ["Ge", 0.6264, 0.1236, 0.1372], ["Ge", 0.8736, 0.3764, 0.1372], ["Ge", 0.6264, 0.6236, 0.1372], ["Ge", 0.8736, 0.8764, 0.1372], ["Ge", 0.0015, 0.0019, 0.0901], ["Ge", 0.2494, 0.247, 0.0886], ["Ge", 0.0033, 0.4977, 0.0908], ["Ge", 0.2485, 0.753, 0.0912], ["Ge", 0.5007, 0.9983, 0.0884], ["Ge", 0.7483, 0.2514, 0.0897], ["Ge", 0.5075, 0.4973, 0.0908], ["Ge", 0.7485, 0.7475, 0.0897], ["Ge", 0.3709, 0.1169, 0.0391], ["Ge", 0.3746, 0.6228, 0.0488], ["Ge", 0.8675, 0.1204, 0.0443], ["Ge", 0.8777, 0.619, 0.0441], ["Si", 0.1251, 0.3766, 0.0447], ["Si", 0.1323, 0.8819, 0.0449], ["Si", 0.6367, 0.3824, 0.042], ["Si", 0.6233, 0.8698, 0.0433], ["Si", 0.2731, 0.9635, 0.9947], ["Si", 0.2721, 0.4832, 0.0059], ["Si", 0.7684, 0.9695, 0.0018], ["Si", 0.739, 0.5264, 0.9962], ["Ge", 0.9875, 0.259, 0.0025], ["Ge", 0.9876, 0.7712, 0.0046], ["Ge", 0.4863, 0.2741, 0.0024], ["Ge", 0.493, 0.7421, 0.9981], ["O", 0.2194, 0.7643, 0.5199], ["O", 0.1997, 0.5683, 0.7896], ["O", 0.2866, 0.3713, 0.8186], ["O", 0.2557, 0.9051, 0.6574], ["Ti", 0.3435, 0.5443, 0.8173], ["O", 0.4344, 0.6045, 0.7773], ["Ti", 0.5477, 0.761, 0.6244], ["O", 0.9921, 0.959, 0.9067], ["O", 0.1905, 0.193, 0.8865], ["O", 0.2503, 0.5578, 0.9611], ["Ti", 0.4285, 0.2944, 0.7982], ["O", 0.3958, 0.1287, 0.787], ["O", 0.2451, 0.4861, 0.6618], ["O", 0.7658, 0.8051, 0.8032], ["Ti", 0.66, 0.4368, 0.8246], ["Y", 0.2295, 0.3595, 0.5736], ["Ti", 0.4534, 0.0502, 0.8395], ["O", 0.2674, 0.1034, 0.6888], ["Ti", 0.1065, 0.0937, 0.9196], ["O", 0.1731, 0.2135, 0.6131], ["O", 0.3518, 0.3902, 0.9021], ["O", 0.7079, 0.0155, 0.9566], ["Ti", 0.7312, 0.9644, 0.7938], ["O", 0.7299, 0.9669, 0.7351], ["O", 0.5996, 0.3198, 0.776], ["Ti", 0.5356, 0.4105, 0.5591], ["O", 0.8582, 0.0871, 0.7972], ["Ti", 0.3729, 0.5385, 0.9202], ["O", 0.4926, 0.4342, 0.8345], ["O", 0.076, 0.5725, 0.4937], ["O", 0.0651, 0.2502, 0.8016], ["O", 0.7129, 0.55, 0.7785], ["Ti", 0.6469, 0.622, 0.9207], ["O", 0.4122, 0.8175, 0.5954], ["O", 0.211, 0.983, 0.7566], ["O", 0.4765, 0.7023, 0.9398], ["O", 0.6354, 0.5909, 0.4725], ["O", 0.5291, 0.2473, 0.9476], ["O", 0.3112, 0.9835, 0.8522], ["O", 0.6741, 0.3452, 0.8763], ["O", 0.0957, 0.1062, 0.4741], ["Ti", 0.8214, 0.6666, 0.8215], ["Ti", 0.4107, 0.7643, 0.7513], ["O", 0.5125, 0.149, 0.7021], ["O", 0.9007, 0.3392, 0.9663], ["Ti", 0.6707, 0.9357, 0.9061], ["O", 0.5922, 0.8853, 0.6555], ["O", 0.669, 0.2819, 0.6735], ["O", 0.6419, 0.5284, 0.5604], ["O", 0.9513, 0.1792, 0.8875], ["Ti", 0.5476, 0.3195, 0.7175], ["O", 0.3715, 0.8615, 0.9821], ["Ti", 0.9637, 0.1857, 0.764], ["O", 0.5746, 0.2728, 0.5856], ["O", 0.5371, 0.4938, 0.9213], ["O", 0.2567, 0.9765, 0.5682], ["O", 0.4388, 0.3237, 0.6574], ["Ti", 0.8188, 0.3498, 0.6633], ["Y", 0.8732, 0.3682, 0.8975], ["O", 0.7726, 0.5199, 0.9434], ["O", 0.4239, 0.6577, 0.653], ["O", 0.0973, 0.4892, 0.5888], ["O", 0.1593, 0.6926, 0.6241], ["Y", 0.3473, 0.8402, 0.9034], ["Ti", 0.5119, 0.3301, 0.8975], ["Ti", 0.9313, 0.7427, 0.68], ["Ti", 0.709, 0.8485, 0.6962], ["Ti", 0.7769, 0.6007, 0.5982], ["O", 0.5356, 0.4858, 0.7011], ["O", 0.3755, 0.3875, 0.9935], ["O", 0.9104, 0.9034, 0.4725], ["Ti", 0.2759, 0.7466, 0.6565], ["O", 0.2309, 0.2897, 0.5106], ["O", 0.8249, 0.3907, 0.8176], ["O", 0.4109, 0.105, 0.6178], ["O", 0.0819, 0.0347, 0.6432], ["O", 0.0175, 0.3756, 0.6648], ["Ti", 0.1359, 0.9797, 0.7003], ["O", 0.8895, 0.2038, 0.6418], ["O", 0.4836, 0.4055, 0.5029], ["O", 0.0403, 0.7325, 0.9522], ["O", 0.3475, 0.629, 0.8713], ["O", 0.0368, 0.1237, 0.7152], ["O", 0.2266, 0.988, 0.9446], ["Ti", 0.6596, 0.599, 0.7117], ["Ti", 0.0743, 0.5202, 0.65], ["Ti", 0.8572, 0.4627, 0.7637], ["O", 0.0538, 0.412, 0.8737], ["O", 0.6389, 0.6321, 0.988], ["O", 0.3453, 0.8819, 0.4665], ["Ti", 0.6173, 0.6856, 0.5232], ["O", 0.9324, 0.6309, 0.6333], ["Y", 0.0597, 0.6581, 0.557], ["O", 0.4274, 0.9157, 0.726], ["O", 0.0793, 0.1609, 0.9703], ["O", 0.4682, 0.7271, 0.5202], ["O", 0.2676, 0.7173, 0.7197], ["Ti", 0.2515, 0.0544, 0.619], ["O", 0.0672, 0.0069, 0.8303], ["O", 0.5797, 0.989, 0.8075], ["O", 0.6612, 0.7364, 0.5822], ["O", 0.3947, 0.3239, 0.7427], ["O", 0.7113, 0.8067, 0.5037], ["O", 0.7895, 0.4786, 0.7063], ["O", 0.8079, 0.7153, 0.718], ["O", 0.4784, 0.9793, 0.5199], ["O", 0.7033, 0.5851, 0.8608], ["Ti", 0.0399, 0.1934, 0.6549], ["O", 0.8934, 0.3865, 0.4804], ["Ti", 0.1928, 0.9085, 0.8096], ["O", 0.4021, 0.4612, 0.5916], ["Ti", 0.0275, 0.7969, 0.8983], ["O", 0.7723, 0.9814, 0.8625], ["O", 0.5826, 0.7373, 0.7295], ["O", 0.4766, 0.2047, 0.8573], ["Ti", 0.1496, 0.3133, 0.8482], ["O", 0.8362, 0.858, 0.658], ["O", 0.048, 0.6049, 0.704], ["O", 0.7963, 0.4394, 0.6175], ["O", 0.0938, 0.791, 0.7896], ["O", 0.6674, 0.6472, 0.6542], ["Ti", 0.3657, 0.8681, 0.5409], ["Ti", 0.1217, 0.6668, 0.7546], ["O", 0.8728, 0.8755, 0.9902], ["Ti", 0.5257, 0.1996, 0.6375], ["O", 0.9205, 0.7135, 0.8648], ["Ti", 0.4002, 0.4864, 0.6542], ["O", 0.8912, 0.3069, 0.7385], ["O", 0.0497, 0.8425, 0.7042], ["O", 0.6927, 0.781, 0.9151], ["O", 0.5142, 0.9553, 0.8916], ["O", 0.1704, 0.8069, 0.8748], ["Ti", 0.9281, 0.05, 0.8552], ["O", 0.3432, 0.8115, 0.8003], ["Ti", 0.3834, 0.0681, 0.7276], ["O", 0.8647, 0.6346, 0.5532], ["O", 0.9411, 0.592, 0.7841]]}, "definitions": "The barrier for holes is the channel's valence edge less the insulator's, and that for electrons is the insulator's conduction edge less the channel's. By our own rule, the glass's valence edge passes over one filled level for every 20 anions, which in oxides usually puts it 0.2 to 0.7 eV under the highest, and with nitrogen can put it further. Its conduction edge passes over up to as many empty levels that are spread over fewer than ten atoms.", "run_times": ["r²SCAN and HSE06 on the channel's crystal in our DFT code (8 atoms): 227 s on 16 vCPUs (AMD EPYC).", "melt, quench and vibrations of the glass with PET-MAD, 6 runs (106 atoms): 1,101 to 1,842 s each on 4 vCPUs (AMD EPYC, Intel Xeon).", "r²SCAN relaxation of the glass in our DFT code, 6 runs (106 atoms): 194 to 820 s each on 16 vCPUs (Intel Xeon).", "levels of the glass in our DFT code, once with HSE06 and twice with dielectric-dependent PBE0, 6 runs (106 atoms): 251 to 844 s each on 16 vCPUs (AMD EPYC, Intel Xeon).", "melt and quench of the insulator on the channel with PET-MAD, 10 runs (225 atoms): 812 to 1,504 s each on 16 vCPUs (AMD EPYC, Intel Xeon).", "r²SCAN relaxation of the stack in our DFT code, 10 runs (225 atoms): 201 to 910 s each on 16 vCPUs (AMD EPYC, Intel Xeon)."]}